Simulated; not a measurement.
{"fragment": "C2H5", "formula": "C2H5", "covered_by": "CO*, 10 in the cell, or 9.9 a nm²", "face": "Rh(111)", "about": "Part of a network of reactions for the thermal atomic layer deposition of Rh on itself. The slab was cut from the crystal at rev-vdW-DF2's lattice (a = 3.811 Å), and is 6.6 Å thick, with its lowest 50% of atoms held. In rev-vdW-DF2's tests of this slab with Cl, CO and an adatom, a finer k-mesh than the energies' moved an energy of adsorption by up to 0.01 eV (0.6%), a wider cell (where the site was the same) by 0.04 eV (2.1%), and more held layers by 0.06 eV (3.0%), where the percentages are of those energies' mean size. The clean slab has no moment in rev-vdW-DF2, but r²SCAN+rVV10 has a magnetic state that is 3 meV an atom lower, which isn't used.", "method": "Plane-wave PAW DFT in our DFT code. rev-vdW-DF2 made the structures and vibrations, from starts that learned potentials proposed, and r²SCAN+rVV10, optB88-vdW and RPBE are single points on those structures. optB88-vdW is close kin to rev-vdW-DF2, so their agreement shows little. RPBE has no dispersion, so it binds large fragments too weakly, to the slab and to each other. A star marks what is adsorbed. Energies are electronic, with no zero-point energy unless they say so. PET-MAD ran with D3 dispersion. The slab is Rh64, with its lowest 32 atoms held, in a cell of 1.01 nm² by 25 Å, with a dipole correction. Its k-mesh is 2×2 shifted for structures and 3×3 shifted for energies, which are extrapolated from a Gaussian smearing of 0.2 eV. Each energy had a search for lower electronic states. rev-vdW-DF2's also tested for a magnet, and the other methods have spin only where it found one. In a bond or a structure the slab's atoms are marked (s) and the layer's (l), and z is from the slab's highest atom under the layer alone. Atoms count as bonded within 1.22 times the sum of their covalent radii plus 0.1 Å, and hollows of different stacking aren't told apart. Wavenumbers are with the slab held still, so by the reduced mass the stretch of a bond to one of its atoms is too low, by up to about half where that atom is much the lighter. The layer is held still too, so the stretch of a heavy atom's bond to one of its light atoms can be several times too low. The layer's copies are spectators, and whatever the equation names is added to them. Every structure has that same count, which stay whole on the slab but are arranged anew, and its energy is taken against the layer alone, as its own search arranged it, which needn't be the lowest way. What is added can squeeze the spectators into the rest of a small cell, which can cost more than on a wide face at this coverage. Only a metal atom that is added, bare or in a complex, may bond to spectators, and not if one of its ligands is their like. Any other bond to one counts as another species, and so as another step. Whether such a layer would form, or last at a process's temperature, isn't tested here.", "the_layer_alone_in_rev-vdW-DF2": {"copies_by_their_bonds": {"C to 3 Rh": 6, "C to 2 Rh": 2, "C to 1 Rh": 2}}, "known_errors": ["Against 9 binding energies of H, O and small molecules on Ru, Rh and Ir, derived from measurements, the mean absolute error was 0.33 eV (29% of the mean size) in rev-vdW-DF2, 0.49 (43%) in r²SCAN+rVV10, 0.33 (29%) in optB88-vdW and 0.29 (25%) in RPBE. In rev-vdW-DF2, all of them were too strong. RPBE's error is mostly that of NH₃ and two alkanes, which it binds too weakly or not at all. In rev-vdW-DF2, 7 differences between them of over 0.2 eV (0.61 on average) were 25% off, and 100% had the right sign. So rev-vdW-DF2 missed our pass mark (0.2 eV and 25%, with differences under 50% off and 85% right in sign). Trends between faces are barely tested. No measured case had a halogen, a precursor or a large ligand, or was on Mo or a compound.", "That check is of clean faces. Among spectators only two values were checked, water's binding among O on Ru and CO's barrier to burning among O on Rh (with 0.44 of a layer, against the measured 0.5), and the mean absolute error was 0.18 eV (20% of the mean size) in rev-vdW-DF2, 0.33 (37%) in r²SCAN+rVV10, 0.18 (21%) in optB88-vdW and 0.27 (30%) in RPBE. These are too few for a pass.", "A lower arrangement may exist. A fragment that is no step's reactant has seldom had such a start.", "Of 161 random states and tops on covered faces, a search twice as long from another seed found one lower by over 0.1 eV for 29 (18%), by 1.12 eV at most, and only a higher one for 25. It found one for 1 of the 2 that had none.", "In 14 random cases with no spin in the narrower cells, VASP's r²SCAN+rVV10 gave the saddles' heights over their two ends within 0.008 eV of this program's on average (1.0% of their mean size), and 0.04 eV at worst."], "search": "The learned potential PET-MAD relaxed 72 starts, and then 32 changes to the lowest. Some were set aside, as it bonded to a spectator (24 starts). Another learned potential relaxed the lowest again. DFT relaxed 5 of the proposed structures.", "reaction": "2 CH4(g) → C2H5* + 1.5 H2(g)", "its_energy_eV": {"covered": {"rev-vdW-DF2": 1.52, "r²SCAN+rVV10": 1.42, "optB88-vdW": 1.47, "RPBE": 3.0, "range": "1.58 eV, 85% of their mean size (0.10 eV without RPBE)", "signs": "agree"}, "clean": {"rev-vdW-DF2": 0.95, "r²SCAN+rVV10": 0.95, "optB88-vdW": 0.91, "RPBE": 1.75}}, "rise_from_the_clean_face_eV": {"rev-vdW-DF2": 0.57, "r²SCAN+rVV10": 0.47, "optB88-vdW": 0.56, "RPBE": 1.26, "range": "0.79 eV, 110% of their mean size (0.10 eV without RPBE)", "signs": "agree"}, "in_rev-vdW-DF2": {"bonded": "C to 1 Rh", "bonded_on_the_clean_face": "C to 1 Rh", "bonds_to_the_slab_Å": {"C1–Rh(s)": [2.16]}, "own_bonds_Å": {"C1–H2": 1.11, "C1–H3": 1.1, "C1–C4": 1.51, "C4–H5": 1.09, "C4–H6": 1.13, "C4–H7": 1.1}, "bader_charge_e": 0.08, "bader_charges_e": {"C1": -0.12, "H2": 0.01, "H3": 0.07, "C4": 0.01, "H5": 0.07, "H6": -0.03, "H7": 0.08}, "work_function_eV": {"the_layer_alone": 7.07, "with_it": 6.57}, "wavenumbers_cm-1": "127 202 230 256 282 382 608 853 918 991 1094 1138 1331 1360 1390 1406 2560 2875 2949 3033 3080", "to_the_nearest_spectators_Å": ["H7–O(l) 2.42", "H5–O(l) 2.54", "H3–C(l) 2.65"], "structure_Å": "C1 0.00 0.00 2.01; H2 0.01 1.11 1.97; H3 -0.86 -0.27 2.63; C4 1.29 -0.56 2.56; H5 1.19 -1.56 2.97; H6 2.14 -0.60 1.81; H7 1.71 0.12 3.33; Rh(s) -0.58 -0.79 0.09; O(l) 2.08 2.35 2.48; O(l) 2.06 -3.92 2.54; C(l) -3.31 -0.82 1.77"}, "run_times": ["a search for a fragment's layers with the learned potential PET-MAD (104 atoms): 1,546 s on 16 vCPUs (AMD EPYC).", "anneals by molecular dynamics, and relaxations with a learned potential, and not DFT (84 atoms): 80 s on one shared H100.", "relaxations with a learned potential, and not DFT, 2 runs (84 to 91 atoms): 1 to 2 s each on one shared H100.", "rev-vdW-DF2 relaxation of a slab in our DFT code, 10 runs (84 to 91 atoms): 51 to 298 s each on 16 vCPUs (AMD EPYC, Intel Xeon).", "rev-vdW-DF2 single point on a slab in our DFT code, with a search for lower electronic states, 3 runs (84 to 91 atoms): 80 to 922 s each on 16 vCPUs (AMD EPYC, Intel Xeon).", "a search for a fragment's poses with the learned potential PET-MAD (71 atoms): 127 s on 16 vCPUs (AMD EPYC).", "a search for a fragment's poses among spectators with the learned potential PET-MAD (91 atoms): 592 s on 16 vCPUs (Intel Xeon).", "r²SCAN+rVV10 single point on a slab in our DFT code, with a search for lower electronic states, 2 runs (84 to 91 atoms): 150 to 171 s each on 16 vCPUs (AMD EPYC).", "optB88-vdW single point on a slab in our DFT code, with a search for lower electronic states, 2 runs (84 to 91 atoms): 48 to 148 s each on 16 vCPUs (AMD EPYC, Intel Xeon).", "RPBE single point on a slab in our DFT code, with a search for lower electronic states, 2 runs (84 to 91 atoms): 43 to 47 s each on 16 vCPUs (AMD EPYC).", "rev-vdW-DF2 force constants of an adsorbate by finite differences in our DFT code, 2 runs (91 atoms): 325 to 460 s each on 16 vCPUs (AMD EPYC)."]}